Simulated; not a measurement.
{"formula": "ZnScInTe3", "space_group": "P2_1/m", "property": "orbital make-up of the electronic states", "method": {"name": "r²SCAN+rVV10, with Löwdin's projections of the states", "program": "our DFT code", "known_error": "In our tests on 61 crystals, our DFT code and VASP agreed within 0.05 eV on a centre and 1 point on a share nine times in ten, but another choice of orbitals often changes a share by 10 to 60% of itself, and typically moves a centre by 0.1 eV, or by 0.3 for an early metal's d and 0.7 for a metal's p."}, "notes": ["Our DFT code projects the states on free atoms' orbitals, made orthogonal by Löwdin's method, and our own script averages over energy, so counts and shares are approximate.", "A shell's centre is the mean energy of the middle 80% of its filled states, over all its element's atoms, and its marks are the means around their 10% and 90% points. Its count includes its share of the bonds, so a formally empty shell has one too.", "In our tests against measurement (in arXiv:1505.05245 and arXiv:2007.11150), r²SCAN put the d states of Zn and Cd 1.6 to 3.2 eV too high.", "Energies are from the valence-band top, and states are counted down to −17 eV. A shell may have gaps between its marks, so its centre is a mean and needn't be a level. Weight in a distant band can pull a mark far out, and the centre too.", "The shares of the highest filled and the lowest empty state are means over any states that are degenerate with them. Those within 0.3 eV can differ, since a flatter band nearby can outweigh that state.", "The rest of the states lies in shells that aren't named, such as most elements' outer s, or in no orbital, as between the atoms. Most metals' empty p shells aren't projected on, so their neighbours' counts and shares take in part of that weight.", "The d shell of Sc is wide enough to take in part of the neighbours' states, so its weight in the filled states can be too high.", "These states are calculated without spin–orbit coupling, which would split In 5p and Te 5p.", "The remaining notes are on the crystal's structure and ground state.", "Without spin–orbit coupling, a narrow gap in r²SCAN+rVV10 of a compound of Sb, Te, Hg or Tl can be too wide as well as too narrow."], "caution": "The crystal's structure or ground state is in some doubt; see the notes after the results.", "values": {"filled_shells": {"Zn 3d": {"electrons_per_atom": 10.0, "centre_eV": -7.71, "lower_mark_eV": -7.8, "upper_mark_eV": -7.6}, "Sc 3d": {"electrons_per_atom": 1.7, "centre_eV": -2.57, "lower_mark_eV": null, "upper_mark_eV": -1.2}, "In 5s": {"electrons_per_atom": 1.9, "centre_eV": -3.74, "lower_mark_eV": -5.8, "upper_mark_eV": -0.9}, "In 5p": {"electrons_per_atom": 1.1, "centre_eV": null, "lower_mark_eV": null, "upper_mark_eV": -1.7}, "Te 5s": {"electrons_per_atom": 1.8, "centre_eV": -11.37, "lower_mark_eV": -12.1, "upper_mark_eV": -8.6}, "Te 5p": {"electrons_per_atom": 4.7, "centre_eV": -2.8, "lower_mark_eV": -5.2, "upper_mark_eV": -1.2}}, "shares_within_0.3_eV_of_the_valence_band_top_percent": {"Te 5p": 57, "In 5s": 24, "Sc 3d": 7, "In 5p": 5, "Te 5s": 1, "the rest": 5}, "shares_within_0.3_eV_of_the_conduction_band_bottom_percent": {"Sc 3d": 63, "In 5p": 17, "Te 5p": 7, "Te 5s": 1, "the rest": 11}, "shares_of_the_highest_filled_state_percent": {"Te 5p": 60, "In 5s": 25, "In 5p": 6, "Sc 3d": 3, "Te 5s": 2, "the rest": 5}, "shares_of_the_lowest_empty_state_percent": {"Sc 3d": 49, "In 5p": 28, "Te 5p": 7, "Te 5s": 1, "the rest": 14}}, "structure": {"cell": {"a": 8.417, "b": 4.192, "c": 10.802, "beta": 109.19}, "sites": [["Zn", "2e", 0.078, 0.25, 0.1101], ["Sc", "2e", 0.6871, 0.25, 0.645], ["In", "2e", 0.2646, 0.25, 0.7858], ["Te", "2e", 0.0665, 0.25, 0.349], ["Te", "2e", 0.5605, 0.25, 0.3622], ["Te", "2e", 0.7551, 0.25, 0.9402]], "relaxed_in": "r²SCAN+rVV10", "starting_structure": "a calculated one from the Open Quantum Materials Database"}, "ground_state": {"method": "r²SCAN+rVV10", "program": "our DFT code", "energy_above_hull_meV_per_atom": 67, "magnetic_order": "none"}, "notes_on_the_results": {"notes": ["Part of In 5p lies far down, among the s bands, which pull its lower mark down to −11.5 eV, and can pull its centre too, which comes out at −4.67 eV, so neither is given as a value.", "Part of Sc 3d lies far down, among the s bands, which pull its lower mark down to −7.4 eV, so that isn't given as a value.", "The remaining notes are on the crystal's structure and ground state.", "Started from a learned potential's guess instead, DFT relaxes the crystal into another form, with space group P2_1/m and 30.07 Å³ per atom, which is 10 meV per atom lower, and which the energy above the hull doesn't count."]}, "run_times": {"this_property": ["Our DFT code, r²SCAN+rVV10 single point with density of states (12 atoms, 84 k-points, 546-point k-mesh for the density of states): 75 s on 16 vCPUs (Intel Xeon)."]}}